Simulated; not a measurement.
{"formula": "Na6(SO4)2IF", "space_group": "Fm-3m", "property": "spin–orbit splittings at the band edges", "method": {"name": "r²SCAN with spin–orbit coupling", "program": "dft", "known_error": "In our tests on 11 semiconductors with no atom heavier than tellurium, r²SCAN's split-off energies were typically 5% under the measured ones (in Carrier and Wei, arXiv:cond-mat/0403409), while its gaps are usually too narrow, and its spin splittings have had only one test against measurement (Sakano et al., arXiv:1205.3005)."}, "notes": ["The bands, and so the gap, were made self-consistent with spin–orbit coupling, with no atom moved.", "The crystal has an inversion, which with time reversal keeps every level twofold, so no band's spins are split.", "Coordinates of k are in the reciprocal axes of the conventional cell.", "The remaining notes are on the crystal's structure and ground state.", "The gap in r²SCAN is typically 20 to 30% too narrow, by our tests."], "values": {"r²SCAN_gap_without_the_coupling_eV": 5.77, "r²SCAN_gap_with_the_coupling_eV": 5.78, "valence_top_at": "near k = (0.83, 0, 0)", "conduction_bottom_at": "Γ", "valence_spin_splitting_meV": 0, "valence_spin_splitting_coefficient_α_eV_Å": 0, "conduction_spin_splitting_meV": 0, "conduction_spin_splitting_coefficient_α_eV_Å": 0}, "structure": {"cell": {"a": 10.236}, "sites": [["Na", "24e", 0.2864, 0, 0], ["S", "8c", 0.25, 0.25, 0.25], ["I", "4a", 0, 0, 0], ["O", "32f", 0.3339, 0.3339, 0.3339], ["F", "4b", 0.5, 0.5, 0.5]], "relaxed_in": "r²SCAN", "starting_structure": "a calculated one from the Open Quantum Materials Database"}, "ground_state": {"method": "r²SCAN", "program": "dft", "energy_above_hull_meV_per_atom": 16, "magnetic_order": "none"}, "notes_on_the_results": {"notes": ["Without the coupling, neither edge is a threefold level that lies clear of the other bands, so no split-off energy is given."]}, "run_times": {"this_property": ["r²SCAN+SOC single point with band energies (18 atoms, 4×4×4 k-mesh, with a search for the band edges over many further k-points): 9 s on 16 vCPUs (Intel Xeon)."]}}